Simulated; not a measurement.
{"formula": "SrCaMgAs2", "space_group": "Cmc2_1", "property": "band gap", "method": {"name": "HSE06, without phonons or spin–orbit coupling, but for the values that name the coupling", "program": "dft", "known_error": "In our tests on 150 semiconductors to which it gave 1 to 4 eV, HSE06 missed the measured gap by 0.3 eV on average, and was up to about 1 eV too narrow in ionic ones."}, "notes": ["HSE06's band edges were sought on its k-mesh, at points where the ground state's bands lie at or near their edges, and where its own levels pointed to a narrower gap. So a place that symmetry doesn't fix is usually taken from those bands, and is only rough.", "Coordinates of k are in the reciprocal axes of the conventional cell."], "values": {"band_gap_eV": 1.53, "gap_type": "indirect", "valence_top_at": "Γ", "conduction_bottom_at": "zone-boundary point k = (0, 1, 0)", "least_direct_gap_eV": 1.84, "least_direct_gap_at": "near k = (0, 0.6, 0)", "band_gap_with_spin_orbit_eV": 1.49}, "structure": {"cell": {"a": 4.376, "b": 16.999, "c": 7.066}, "sites": [["Sr", "4a", 0, 0.1994, 0], ["Ca", "4a", 0, 0.0282, 0.309], ["Mg", "4a", 0, 0.404, 0.1455], ["As", "4a", 0, 0.1695, 0.5476], ["As", "4a", 0, 0.4419, 0.519]], "relaxed_in": "r²SCAN+rVV10", "starting_structure": "a calculated one, made by putting other elements into a structure from the Materials Project or the Crystallography Open Database and relaxing it with the learned potential PET-OMat"}, "ground_state": {"method": "r²SCAN+rVV10", "program": "dft", "energy_above_hull_meV_per_atom": 0, "band_gap_eV": 1.27, "magnetic_order": "none"}, "notes_on_the_results": {"notes": ["The gap with spin–orbit coupling is HSE06's, less the 0.04 eV that the coupling takes from the gap in r²SCAN on this structure."]}, "run_times": {"this_property": ["HSE06 single point with band energies (10 atoms, 72 k-points, bands at 3 k-points): 46 s on 16 vCPUs (AMD EPYC).", "r²SCAN single point, 2 runs (10 atoms): 12 s (40 k-points) and 20 s (162 k-points) on 4 vCPUs (AMD EPYC).", "r²SCAN single point with band energies, 3 runs (10 atoms, 40 k-points): from 12 s (bands at 8 k-points) to 24 s (bands at 63 k-points) on 4 vCPUs (AMD EPYC), summing to 53 s.", "r²SCAN+SOC single point with band energies (10 atoms, 40 k-points, with a search for the band edges over many further k-points): 38 s on 16 vCPUs (AMD EPYC).", "Together these used 28 vCPU-minutes.", "Of these, the runs added for a study of the band edges with spin–orbit coupling (methods run: r²SCAN, r²SCAN+SOC) used 16 vCPU-minutes.", "A calculation may also rest on runs that weren't added for it."]}}